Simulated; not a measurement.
{"formula": "ZrNb(PO4)3", "space_group": "R3c", "property": "second-order optical susceptibility", "method": {"name": "r²SCAN perturbation theory to third order, for the electrons at low frequency with the ions held", "program": "The DFT code, with our own scripts for the figures over directions", "known_error": "In our tests on 17 crystals with gaps over 1.5 eV in r²SCAN, a main entry was typically 15% from the one measured with infrared light and at worst 3 times it, in NaNO₂, and small entries were far rougher."}, "notes": ["The response has local fields but no excitons, and keeps r²SCAN's own gap, which is about 3.6 eV on its k-mesh, though a mesh can miss the band edges.", "d is half of χ⁽²⁾, in Voigt's notation with x along a and z along c. Symmetry, and Kleinman's at low frequency, gives the entries that aren't listed, and all change sign in the inverted crystal.", "A powder's d is Kurtz and Perry's root mean square over orientations, which ignores phase matching. The largest d is a size, without its sign.", "Miller's ratio is the powder's d over the cube of the mean linear susceptibility.", "The remaining notes are on the crystal's structure and ground state.", "In a wide-gap oxide of Ti, V, Nb, Ta, Mo or W, the gap in r²SCAN is typically 0 to 15% below the measured edge of absorption, by our tests."], "values": {"powder_d_pm_per_V": 1.44, "largest_d_with_pump_and_harmonic_polarised_alike_pm_per_V": 2.48, "light_polarised_for_that_d": "along c", "d_pm_per_V": {"d33": -2.48, "d22": 1.33, "d31": 0.8}, "refractive_indices_for_light_polarised": {"across c": 1.782, "along c": 1.746}, "miller_ratio_pm_per_V": 0.149}, "structure": {"cell": {"a": 8.811, "c": 22.519}, "sites": [["Zr", "6a", 0, 0, -0.0022], ["Nb", "6a", 0, 0, 0.2159], ["P", "18b", 0.0584, 0.3805, 0.2749], ["O", "18b", 0.0201, 0.1954, 0.5537], ["O", "18b", 0.0463, 0.2002, 0.2653], ["O", "18b", 0.1418, 0.458, 0.6182], ["O", "18b", 0.1755, 0.4663, 0.3299]], "relaxed_in": "r²SCAN", "starting_structure": "a calculated one from the Materials Project"}, "ground_state": {"method": "r²SCAN", "program": "dft", "energy_above_hull_meV_per_atom": 0, "magnetic_order": "none"}, "run_times": {"this_property": ["r²SCAN DFPT Raman tensors and χ⁽²⁾ with their ground state (34 atoms, 2×2×2 k-mesh, further k-points of its own for the field's response): 2.7 min on 16 vCPUs (Intel Xeon)."]}}